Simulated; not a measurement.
{"formula": "Ba3In2P4", "space_group": "Pnnm", "property": "infrared spectrum", "method": {"name": "r²SCAN+rVV10, from the harmonic vibrations at Γ and the Born charges, with the response to a field in r²SCAN", "program": "dft", "known_error": "In our tests of r²SCAN on 200 measured infrared and Raman lines of 41 crystals, half of the frequencies were within 1.6% and nine in ten within 7%, soft ones worst, but no intensity was compared with a measurement."}, "notes": ["By symmetry, the optical modes are 8Ag + 8B1g + 4B2g + 4B3g, seen in Raman spectra alone; 4B1u + 9B2u + 9B3u, seen in infrared spectra alone; and 5Au, seen in neither.", "Only a few kinds of bond are examined in naming a mode's motion, so it may also stretch others.", "The lines are at their harmonic, transverse frequencies. Stability away from Γ wasn't calculated. Intensities are areas, averaged over directions and for a mole of the formula as it's written. A relative one has the largest as 100, and is null where symmetry forbids the line. Brackets give the direction of the field that is absorbed. Only the main shares of the kinetic energy are given."], "caution": "Some of these results are doubtful; see the notes after them.", "structure": {"cell": {"a": 7.395, "b": 16.759, "c": 4.386}, "sites": [["Ba", "2a", 0, 0, 0], ["Ba", "4g", 0.3101, 0.2028, 0], ["In", "4g", 0.1268, 0.4179, 0], ["P", "4g", 0.2221, 0.5664, 0], ["P", "4g", 0.2604, 0.8399, 0]], "relaxed_in": "r²SCAN+rVV10", "starting_structure": "a guess, made by putting other elements into another crystal's structure, and relaxing or resizing it with learned potentials"}, "values": {"infrared_active_lines": 22, "strongest_line_cm-1": 234, "its_intensity_km_per_mol": 963, "total_intensity_km_per_mol": 4473, "highest_polar_longitudinal_frequency_cm-1": 317, "lines": [{"frequency_cm-1": 36, "symmetry": "B2u (∥ b)", "relative_intensity": 0, "raman_active": false, "kinetic_energy": "In 43%, Ba 39%, P 18%"}, {"frequency_cm-1": 46, "symmetry": "Ag", "relative_intensity": null, "raman_active": true, "kinetic_energy": "Ba 90%"}, {"frequency_cm-1": 50, "symmetry": "B2g", "relative_intensity": null, "raman_active": true, "kinetic_energy": "Ba 48%, In 42%"}, {"frequency_cm-1": 52, "symmetry": "Au", "relative_intensity": null, "raman_active": false, "kinetic_energy": "Ba 51%, In 39%"}, {"frequency_cm-1": 56, "symmetry": "B3u (∥ a)", "relative_intensity": 1, "raman_active": false, "kinetic_energy": "Ba 78%, In 16%"}, {"frequency_cm-1": 64, "symmetry": "B3g", "relative_intensity": null, "raman_active": true, "kinetic_energy": "In 73%, Ba 17%"}, {"frequency_cm-1": 77, "symmetry": "Ag", "relative_intensity": null, "raman_active": true, "kinetic_energy": "Ba 66%, In 24%"}, {"frequency_cm-1": 77, "symmetry": "Au", "relative_intensity": null, "raman_active": false, "kinetic_energy": "Ba 82%"}, {"frequency_cm-1": 77, "symmetry": "B1u (∥ c)", "relative_intensity": 0, "raman_active": false, "kinetic_energy": "Ba 99%"}, {"frequency_cm-1": 78, "symmetry": "B3g", "relative_intensity": null, "raman_active": true, "kinetic_energy": "Ba 77%, In 19%"}, {"frequency_cm-1": 79, "symmetry": "B3u (∥ a)", "relative_intensity": 0, "raman_active": false, "kinetic_energy": "Ba 73%, In 19%"}, {"frequency_cm-1": 79, "symmetry": "B1g", "relative_intensity": null, "raman_active": true, "kinetic_energy": "Ba 82%"}, {"frequency_cm-1": 80, "symmetry": "B2u (∥ b)", "relative_intensity": 0, "raman_active": false, "kinetic_energy": "Ba 80%, In 18%"}, {"frequency_cm-1": 81, "symmetry": "B2g", "relative_intensity": null, "raman_active": true, "kinetic_energy": "In 51%, Ba 46%"}, {"frequency_cm-1": 86, "symmetry": "Au", "relative_intensity": null, "raman_active": false, "kinetic_energy": "Ba 58%, In 40%"}, {"frequency_cm-1": 86, "symmetry": "B3u (∥ a)", "relative_intensity": 0, "raman_active": false, "kinetic_energy": "Ba 95%"}, {"frequency_cm-1": 90, "symmetry": "B1u (∥ c)", "relative_intensity": 0, "raman_active": false, "kinetic_energy": "In 61%, Ba 35%"}, {"frequency_cm-1": 93, "symmetry": "B3u (∥ a)", "relative_intensity": 0, "raman_active": false, "kinetic_energy": "In 67%, Ba 23%"}, {"frequency_cm-1": 95, "symmetry": "B2u (∥ b)", "relative_intensity": 0, "raman_active": false, "kinetic_energy": "Ba 87%"}, {"frequency_cm-1": 97, "symmetry": "B1g", "relative_intensity": null, "raman_active": true, "kinetic_energy": "Ba 76%"}, {"frequency_cm-1": 108, "symmetry": "B1g", "relative_intensity": null, "raman_active": true, "kinetic_energy": "In 75%"}, {"frequency_cm-1": 109, "symmetry": "Ag", "relative_intensity": null, "raman_active": true, "kinetic_energy": "In 80%"}, {"frequency_cm-1": 117, "symmetry": "B2u (∥ b)", "relative_intensity": 4, "raman_active": false, "kinetic_energy": "Ba 67%, In 25%"}, {"frequency_cm-1": 124, "symmetry": "B1g", "relative_intensity": null, "raman_active": true, "kinetic_energy": "In 66%, Ba 21%"}, {"frequency_cm-1": 127, "symmetry": "Ag", "relative_intensity": null, "raman_active": true, "kinetic_energy": "In 55%, Ba 31%"}, {"frequency_cm-1": 132, "symmetry": "B3u (∥ a)", "relative_intensity": 23, "raman_active": false, "kinetic_energy": "Ba 67%, In 23%"}, {"frequency_cm-1": 134, "symmetry": "B2u (∥ b)", "relative_intensity": 15, "raman_active": false, "kinetic_energy": "Ba 65%, In 26%"}, {"frequency_cm-1": 175, "symmetry": "B2g", "relative_intensity": null, "raman_active": true, "kinetic_energy": "P 96%"}, {"frequency_cm-1": 175, "symmetry": "B3g", "relative_intensity": null, "raman_active": true, "kinetic_energy": "P 96%"}, {"frequency_cm-1": 176, "symmetry": "Au", "relative_intensity": null, "raman_active": false, "kinetic_energy": "P 90%"}, {"frequency_cm-1": 176, "symmetry": "B1u (∥ c)", "relative_intensity": 57, "raman_active": false, "kinetic_energy": "P 89%"}, {"frequency_cm-1": 186, "symmetry": "B2u (∥ b)", "relative_intensity": 13, "raman_active": false, "kinetic_energy": "P 87%"}, {"frequency_cm-1": 186, "symmetry": "Ag", "relative_intensity": null, "raman_active": true, "kinetic_energy": "P 88%"}, {"frequency_cm-1": 187, "symmetry": "B3u (∥ a)", "relative_intensity": 43, "raman_active": false, "kinetic_energy": "P 85%"}, {"frequency_cm-1": 188, "symmetry": "B1g", "relative_intensity": null, "raman_active": true, "kinetic_energy": "P 88%"}, {"frequency_cm-1": 234, "symmetry": "B1u (∥ c)", "relative_intensity": 100, "raman_active": false, "kinetic_energy": "P 90%", "motion": "stretches In–P"}, {"frequency_cm-1": 234, "symmetry": "Au", "relative_intensity": null, "raman_active": false, "kinetic_energy": "P 90%", "motion": "stretches In–P"}, {"frequency_cm-1": 234, "symmetry": "B2u (∥ b)", "relative_intensity": 96, "raman_active": false, "kinetic_energy": "P 82%, In 17%", "motion": "stretches In–P"}, {"frequency_cm-1": 235, "symmetry": "B3g", "relative_intensity": null, "raman_active": true, "kinetic_energy": "P 91%", "motion": "stretches In–P"}, {"frequency_cm-1": 236, "symmetry": "B2g", "relative_intensity": null, "raman_active": true, "kinetic_energy": "P 90%", "motion": "stretches In–P"}, {"frequency_cm-1": 244, "symmetry": "B3u (∥ a)", "relative_intensity": 35, "raman_active": false, "kinetic_energy": "P 88%", "motion": "stretches In–P"}, {"frequency_cm-1": 245, "symmetry": "Ag", "relative_intensity": null, "raman_active": true, "kinetic_energy": "P 83%, In 17%", "motion": "stretches In–P"}, {"frequency_cm-1": 264, "symmetry": "B2u (∥ b)", "relative_intensity": 4, "raman_active": false, "kinetic_energy": "P 81%, In 19%", "motion": "stretches In–P"}, {"frequency_cm-1": 265, "symmetry": "B1g", "relative_intensity": null, "raman_active": true, "kinetic_energy": "P 87%", "motion": "stretches In–P"}, {"frequency_cm-1": 267, "symmetry": "B3u (∥ a)", "relative_intensity": 33, "raman_active": false, "kinetic_energy": "P 88%", "motion": "stretches In–P"}, {"frequency_cm-1": 288, "symmetry": "B2u (∥ b)", "relative_intensity": 37, "raman_active": false, "kinetic_energy": "P 94%", "motion": "stretches In–P"}, {"frequency_cm-1": 292, "symmetry": "Ag", "relative_intensity": null, "raman_active": true, "kinetic_energy": "P 96%", "motion": "stretches In–P"}, {"frequency_cm-1": 295, "symmetry": "Ag", "relative_intensity": null, "raman_active": true, "kinetic_energy": "P 94%", "motion": "stretches In–P"}, {"frequency_cm-1": 295, "symmetry": "B1g", "relative_intensity": null, "raman_active": true, "kinetic_energy": "P 93%", "motion": "stretches In–P"}, {"frequency_cm-1": 299, "symmetry": "B1g", "relative_intensity": null, "raman_active": true, "kinetic_energy": "P 92%", "motion": "stretches In–P"}, {"frequency_cm-1": 314, "symmetry": "B3u (∥ a)", "relative_intensity": 3, "raman_active": false, "kinetic_energy": "P 86%", "motion": "stretches In–P"}]}, "ground_state": {"method": "r²SCAN+rVV10", "program": "dft", "energy_above_hull_meV_per_atom": 11, "magnetic_order": "none"}, "notes_on_the_results": {"notes": ["The second strongest line, at 234 cm⁻¹, is 96% as strong as the strongest, so a small error could make them change places.", "The Born charges, as means over directions and each element's atoms, are 2.58 for Ba, 2.33 for In and −3.10 for P. A line's dipole needn't follow from the mean Born charges, since their principal values run from 1.55 to 3.79 for Ba, from 1.80 to 2.79 for In and from −3.71 to −2.52 for P.", "The remaining notes are on the crystal's structure and ground state.", "The crystal lies 11 meV per atom above another structure of this formula, one from the Materials Project in space group C2/c.", "At its size, the gap in r²SCAN+rVV10 is typically 20 to 40% too narrow, by our tests, and can be under half the real one."]}, "run_times": {"this_property": ["r²SCAN+rVV10 finite-difference Γ-point phonons with their ground state (18 atoms, 80 k-points): 3.4 min on 16 vCPUs (Intel Xeon).", "r²SCAN DFPT permittivity and Born charges with their ground state (18 atoms, 80 k-points, further k-points of its own for the field's response): 65 s on 16 vCPUs (AMD EPYC).", "Together these used 72 vCPU-minutes."]}}